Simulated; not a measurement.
{"formula": "CaPd2Ag", "space_group": "P4/mmm", "property": "plasma frequency and Fermi velocity", "method": {"name": "r²SCAN", "program": "The DFT code and BoltzTraP2 26.3.1", "known_error": "In our tests on 28 metals, its plasma frequencies missed the measured ones by 13% in the median and were mostly too high, most of all in the magnets Fe and FeSn, at 1.7 and 2.6 times the measured."}, "notes": ["BoltzTraP2 interpolated the bands from 270 irreducible k-points. The sums over the Fermi surface are at 300 K, without spin–orbit coupling. The plasma frequency is Drude's, unscreened. All electrons are taken to have one mean free path λ, which isn't calculated. Correlations that make electrons heavier are left out."], "structure": {"cell": {"a": 4.254, "c": 3.92}, "sites": [["Ca", "1a", 0, 0, 0], ["Pd", "2e", 0, 0.5, 0.5], ["Ag", "1c", 0.5, 0.5, 0]], "relaxed_in": "r²SCAN", "starting_structure": "a calculated one from the Alexandria database"}, "values": {"plasma_frequency_eV": 5.3, "rms_fermi_velocity_1e5_m_per_s": 8.35, "resistivity_times_mean_free_path_1e-16_ohm_m2": 15.5, "lowest_plasma_frequency_eV": 5.23, "highest_plasma_frequency_eV": 5.33, "resistivity_times_mean_free_path_along_best_axis_1e-16_ohm_m2": 15.1, "resistivity_times_mean_free_path_along_worst_axis_1e-16_ohm_m2": 16.3}, "ground_state": {"method": "r²SCAN", "program": "dft", "energy_above_hull_meV_per_atom": 38, "magnetic_order": "none"}, "notes_on_the_results": {"notes": ["The plasma frequency is 5.33 eV in the ab plane and 5.23 along c, with a root mean square of 5.30. On their own k-mesh, these sums have 0.27 states per eV and atom at the Fermi level.", "The resistivity times λ is 15.1 × 10⁻¹⁶ Ω m² in the ab plane and 16.3 along c, with a harmonic mean of 15.5."]}, "run_times": {"this_property": ["r²SCAN single point with band energies, 3 runs (4 atoms, 600 k-points): from 9 s (bands at 112 k-points) to 12 s (bands at 320 k-points) on 4 vCPUs (AMD EPYC), summing to 31 s.", "BoltzTraP2, band interpolation and Boltzmann transport, 2 runs (4 atoms, 2 bands): 8 s (112 irreducible k-points) and 8 s (270 irreducible k-points) on 4 vCPUs (AMD EPYC).", "Together these used 3.1 vCPU-minutes."]}}